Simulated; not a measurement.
{"formula": "Y2Ni3ZnSn4", "space_group": "P-4m2", "property": "orbital make-up of the electronic states", "method": {"name": "r²SCAN, with Löwdin's projections of the states", "program": "our DFT code", "known_error": "In our tests on 61 crystals, our DFT code and VASP agreed within 0.05 eV on a centre and 1 point on a share nine times in ten, but another choice of orbitals often changes a share by 10 to 60% of itself, and typically moves a centre by 0.1 eV, or by 0.3 for an early metal's d and 0.7 for a metal's p."}, "notes": ["Our DFT code projects the states on free atoms' orbitals, made orthogonal by Löwdin's method, and our own script averages over energy, so counts and shares are approximate.", "A shell's centre is the mean energy of the middle 80% of its filled states, over all its element's atoms, and its marks are the means around their 10% and 90% points. Its count includes its share of the bonds, so a formally empty shell has one too.", "In our tests against measurement (in arXiv:1505.05245 and arXiv:2007.11150), r²SCAN put the d states of Zn and Cd 1.6 to 3.2 eV too high.", "Energies are from the Fermi level, and states are counted down to −12 eV, or −17 for Y 4d, Zn 3d, Sn 5s and Sn 5p. A shell may have gaps between its marks, so its centre is a mean and needn't be a level. Weight in a distant band can pull a mark far out, and the centre too.", "Densities of states are of both spins, and are converged to about 5%, except beside narrow peaks and in dips. Those at the Fermi level are averaged over about 0.1 eV, so beside a steep edge they take in its tail.", "The rest of the states lies in shells that aren't named, such as most elements' outer s, or in no orbital, as between the atoms. Most metals' empty p shells aren't projected on, so their neighbours' counts and shares take in part of that weight.", "The d shell of Y is wide enough to take in part of the neighbours' states, so its weight in the filled states and at the Fermi level can be too high.", "These states are calculated without spin–orbit coupling, which would split Sn 5p."], "values": {"filled_shells": {"Y 4d": {"electrons_per_atom": 2.2, "centre_eV": -2.41, "lower_mark_eV": -7.1, "upper_mark_eV": -0.4}, "Ni 3d": {"electrons_per_atom": 9.0, "centre_eV": -1.88, "lower_mark_eV": -3.1, "upper_mark_eV": -0.9}, "Zn 3d": {"electrons_per_atom": 9.9, "centre_eV": -7.85, "lower_mark_eV": -8.3, "upper_mark_eV": -7.5}, "Sn 5s": {"electrons_per_atom": 1.4, "centre_eV": -8.11, "lower_mark_eV": -10.4, "upper_mark_eV": -3.8}, "Sn 5p": {"electrons_per_atom": 3.1, "centre_eV": -3.34, "lower_mark_eV": -6.8, "upper_mark_eV": -0.9}}, "states_at_the_fermi_level_per_eV_per_atom": 0.36, "mean_states_per_eV_per_atom_in_ranges_from_the_fermi_level": {"−1.5 to 0 eV": 0.84, "−0.3 to 0 eV": 0.41, "0 to 0.3 eV": 0.37, "0 to 1.5 eV": 0.3}, "shares_at_the_fermi_level_percent": {"Ni 3d": 32, "Y 4d": 28, "Sn 5p": 28, "Sn 5s": 3, "the rest": 9}, "states_at_the_fermi_level_per_eV_per_atom_of_its_element": {"Y 4d": 0.5, "Ni 3d": 0.38, "Zn 3d": 0.01, "Sn 5s": 0.025, "Sn 5p": 0.25}}, "structure": {"cell": {"a": 4.299, "c": 10.597}, "sites": [["Y", "2g", 0, 0.5, 0.2503], ["Ni", "1a", 0, 0, 0], ["Ni", "2g", 0, 0.5, 0.6279], ["Zn", "1b", 0.5, 0.5, 0], ["Sn", "1c", 0.5, 0.5, 0.5], ["Sn", "1d", 0, 0, 0.5], ["Sn", "2g", 0, 0.5, 0.8597]], "relaxed_in": "r²SCAN", "starting_structure": "a guess, made by putting other elements into a known structure and scaling its cell"}, "ground_state": {"method": "r²SCAN", "program": "our DFT code", "energy_above_hull_meV_per_atom": 53, "magnetic_order": "none"}, "notes_on_the_results": {"notes": ["Within 1.5 eV of the Fermi level the density of states, per eV and atom and averaged over about 0.1 eV, is highest (1.43) at −1.35 eV. Within 1.5 eV of the Fermi level it is lowest (0.12) at +1.25 eV."]}, "run_times": {"this_property": ["Our DFT code, r²SCAN single point with density of states (10 atoms, 256 k-points, 1,575-point k-mesh for the density of states): 35 s on 16 vCPUs (AMD EPYC)."]}}